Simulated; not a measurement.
{"formula": "Fe2Zn3", "space_group": "I4/mmm", "property": "magnetocrystalline anisotropy and orbital moments", "method": {"name": "r²SCAN with spin–orbit coupling, in the projected form, by second variation, summed by tetrahedra", "program": "dft", "known_error": "On 20 ferromagnetic metals in our tests, given their measured structures and orders, it had the measured easy direction for 16 and the anisotropy constant within a factor of two for 10, but another order can reverse its sign. r²SCAN has no unique form for spins that can tilt. On 60 random magnets with small cells, in the DFT code but with smearing, older PAW data and coarser k-meshes, the spin–orbit part in its multicollinear form, which we trust less, differed from the projected form's by a median of 21%, and had the other sign for 6. In the projected form, second variation came within 10% of self-consistent runs for 56 of the 58 of those that had both."}, "notes": ["The anisotropy field is 2K/M, the magnetic hardness is √(K/μ₀M²), and the bound on the energy product is for a coercivity as large as that field.", "The anisotropy is for 0 K, and includes the dipolar energy. We haven't tested the orbital moments against measurements.", "An element's sites are numbered as they come in the structure.", "The remaining notes are on the crystal's structure and ground state.", "r²SCAN puts the magnetic metals Cr, Fe and Co too low in energy beside many of their compounds, so one that has been made can seem unstable, most of all where that element is among its competing phases.", "r²SCAN can give a metal moments that are too large, or that the real one lacks, and can choose the wrong order."], "caution": "The crystal's structure or ground state is in some doubt; see the notes after the results.", "structure": {"cell": {"a": 2.567, "c": 19.494}, "sites": [["Fe", "4e", 0, 0, 0.4008], ["Zn", "2a", 0, 0, 0], ["Zn", "4e", 0, 0, 0.197]], "relaxed_in": "r²SCAN", "starting_structure": "a calculated one from the Alexandria database"}, "values": {"anisotropy_constant_MJ_per_m3": 0.2, "anisotropy_energy_meV_per_magnetic_atom": 0.04, "easy_axis": "c", "direction_is_clear_of_the_k_point_error": true, "anisotropy_field_T": 0.54, "magnetic_hardness_parameter": 0.54, "bound_on_the_energy_product_kJ_per_m3": 175, "spin_magnetisation_T": 0.94, "orbital_moments_μB": {"spins along c": {"Fe": 0.051, "Zn1": -0.001}, "spins along a": {"Fe": 0.06, "Zn1": -0.003}}}, "ground_state": {"method": "r²SCAN", "program": "dft", "energy_above_hull_meV_per_atom": 16, "magnetic_order": "ferromagnetic"}, "notes_on_the_results": {"notes": ["Spin–orbit coupling is added to the collinear state by second variation. In r²SCAN the spin moments within atomic spheres are Fe 2.79, Zn1 −0.08, Zn2 −0.04 μB.", "The easy axis is c. Spins at right angles to it, along a, cost 0.040 meV per magnetic atom more, so K = 0.201 MJ/m³, to within about 0.031 from the k-points and how they are summed.", "In meV per magnetic atom, the energy along a less that along c is made of +0.121 from spin–orbit coupling in second variation with smearing, +0.002 from removing the smearing and −0.082 from the dipolar fields between the atoms (without a sample's shape). Half the change in each element's spin–orbit energy is Fe +0.089, Zn +0.027. That splits what two elements cause together equally between them, and would add up to the first part if second order were exact.", "Orbital moments are means over a site's atoms, projected on orthogonalised (Löwdin) atomic orbitals, in second variation, and positive where parallel to the atom's spin.", "The dipolar part is summed over the spin density of the run without spin–orbit coupling. It leaves out each atom's field on itself, taking an atom to be all the points that lie nearest to it. With touching spheres as the atoms, it would be −0.081 meV per magnetic atom, in place of −0.082.", "In its projected form, r²SCAN sees the spin density only along the direction that is being tested, so a tilt of the spins away from that direction has no exchange field.", "The finest k-mesh has 5,400 points. The directions' energies are summed on it by tetrahedra, which have no smearing but converge more slowly with the k-mesh. The density, the spin and orbital moments and the elements' shares have a Gaussian smearing of 0.1 eV. The PAW data and the cutoff, of 561 eV, are the defaults of the DFT code.", "The remaining notes are on the crystal's structure and ground state.", "Learned potentials relaxed some other structures of this formula and put them higher, and DFT didn't calculate them, so one may still be lower."]}, "run_times": {"this_property": ["r²SCAN single point (5 atoms, 675 k-points, spin-polarised): 10 s on 4 vCPUs (Intel Xeon).", "NumPy and SciPy, dipolar sum over the spin density: 2 s on 4 vCPUs (Intel Xeon).", "r²SCAN single point with force-theorem magnetic anisotropy, continued from the converged state (5 atoms, 675 k-points, 5,400-point k-mesh for the non-self-consistent bands, spin-polarised): 78 s on 4 vCPUs (Intel Xeon).", "Together these used 6.0 vCPU-minutes."]}}